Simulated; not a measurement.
{"formula": "LaNiPtSn2", "space_group": "P4/nmm", "property": "Bader charges", "method": {"name": "r²SCAN, with Bader's analysis of the density", "program": "our DFT code", "known_error": "In our tests on over 100 crystals, our DFT code's and VASP's mean charges of an element differed by 0.01 e in the median, and by about 0.3 e at most, in perchlorates, where our DFT code's match a calculation with all the electrons."}, "notes": ["Sites are numbered by element in the order of the structure's list, and are given only where an element's atoms differ by 0.05 e or more.", "A Bader charge is not an oxidation state: in a salt it's usually smaller, and in an alloy it also counts how the atoms share the space.", "Our own script averages the atoms' charges, and gives any maximum of the density on a bond between two like atoms of a non-metal or metalloid to those atoms.", "Electrons between the atoms, as in an electride, count as an atom's unless the density has a maximum there.", "The values leave out spin–orbit coupling."], "caution": "The crystal's structure or ground state is in some doubt; see the notes after the results.", "values": {"mean_charges_e": {"La": 1.58, "Ni": -0.67, "Pt": -1.1, "Sn": 0.1}, "charges_of_unlike_sites_e": {"Sn1": -0.1, "Sn2": 0.29}, "mean_basin_volumes_Å3": {"La": 22.4, "Ni": 17.1, "Pt": 23.7, "Sn": 21.8}}, "structure": {"origin_choice": 2, "cell": {"a": 4.561, "c": 10.258}, "sites": [["La", "2c", 0.25, 0.25, 0.2454], ["Ni", "2c", 0.25, 0.25, 0.6168], ["Pt", "2a", 0.75, 0.25, 0], ["Sn", "2b", 0.75, 0.25, 0.5], ["Sn", "2c", 0.25, 0.25, 0.8598]], "relaxed_in": "r²SCAN", "starting_structure": "a calculated one from the Open Quantum Materials Database"}, "ground_state": {"method": "r²SCAN", "program": "our DFT code", "energy_above_hull_meV_per_atom": 28, "magnetic_order": "none"}, "notes_on_the_results": {"notes": ["The remaining notes are on the crystal's structure and ground state.", "Another structure of this formula, one from OQMD in space group P2_1/m, lies 25 meV per atom below the crystal."]}, "run_times": {"this_property": ["Our DFT code, r²SCAN single point with Bader charges (10 atoms, 432 k-points): 57 s on 4 vCPUs (Intel Xeon)."]}}